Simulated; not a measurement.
{"formula": "Y4GaBi", "space_group": "C2/c", "property": "orbital make-up of the electronic states", "method": {"name": "r²SCAN, with Löwdin's projections of the states", "program": "our DFT code", "known_error": "In our tests on 61 crystals, our DFT code and VASP agreed within 0.05 eV on a centre and 1 point on a share nine times in ten, but another choice of orbitals often changes a share by 10 to 60% of itself, and typically moves a centre by 0.1 eV, or by 0.3 for an early metal's d and 0.7 for a metal's p."}, "notes": ["Our DFT code projects the states on free atoms' orbitals, made orthogonal by Löwdin's method, and our own script averages over energy, so counts and shares are approximate.", "A shell's centre is the mean energy of the middle 80% of its filled states, over all its element's atoms, and its marks are the means around their 10% and 90% points. Its count includes its share of the bonds, so a formally empty shell has one too.", "Energies are from the Fermi level, and states are counted down to −17 eV. A shell may have gaps between its marks, so its centre is a mean and needn't be a level. Weight in a distant band can pull a mark far out, and the centre too.", "Densities of states are of both spins, and are converged to about 5%, except beside narrow peaks and in dips. Those at the Fermi level are averaged over about 0.1 eV, so beside a steep edge they take in its tail.", "The rest of the states lies in shells that aren't named, such as most elements' outer s, or in no orbital, as between the atoms. Most metals' empty p shells aren't projected on, so their neighbours' counts and shares take in part of that weight.", "The d shell of Y is wide enough to take in part of the neighbours' states, so its weight in the filled states and at the Fermi level can be too high.", "These states are calculated without spin–orbit coupling, which would split Bi 6p.", "The remaining notes are on the crystal's structure and ground state.", "r²SCAN can give a metal moments that are too large, or that the real one lacks, and can choose the wrong order."], "structure": {"cell": {"a": 8.889, "b": 13.608, "c": 6.246, "beta": 114}, "sites": [["Y", "8f", 0.1062, 0.1801, 0.065], ["Y", "8f", 0.2101, 0.4182, 0.339], ["Ga", "4e", 0, 0.9998, 0.25], ["Bi", "4e", 0, 0.6184, 0.25]], "relaxed_in": "r²SCAN", "starting_structure": "a calculated one from the Alexandria database"}, "values": {"filled_shells": {"Y 4d": {"electrons_per_atom": 2.0, "centre_eV": -1.53, "lower_mark_eV": -4.8, "upper_mark_eV": -0.3}, "Ga 4s": {"electrons_per_atom": 1.1, "centre_eV": -6.3, "lower_mark_eV": -7.4, "upper_mark_eV": -3.8}, "Ga 4p": {"electrons_per_atom": 2.5, "centre_eV": -1.79, "lower_mark_eV": -4.4, "upper_mark_eV": -0.7}, "Bi 6s": {"electrons_per_atom": 1.6, "centre_eV": -11.36, "lower_mark_eV": -11.5, "upper_mark_eV": -10.3}, "Bi 6p": {"electrons_per_atom": 3.8, "centre_eV": -3.01, "lower_mark_eV": -4.0, "upper_mark_eV": -1.5}}, "states_at_the_fermi_level_per_eV_per_atom": 0.67, "mean_states_per_eV_per_atom_in_ranges_from_the_fermi_level": {"−1.5 to 0 eV": 0.8, "−0.3 to 0 eV": 0.53, "0 to 0.3 eV": 0.79, "0 to 1.5 eV": 0.88}, "shares_at_the_fermi_level_percent": {"Y 4d": 82, "Ga 4p": 5, "Bi 6p": 3, "the rest": 10}, "states_at_the_fermi_level_per_eV_per_atom_of_its_element": {"Y 4d": 0.82, "Ga 4s": 0.013, "Ga 4p": 0.19, "Bi 6s": 0.011, "Bi 6p": 0.11}}, "ground_state": {"method": "r²SCAN", "program": "our DFT code", "energy_above_hull_meV_per_atom": 85, "magnetic_order": "ferromagnetic"}, "notes_on_the_results": {"notes": ["Within 1.5 eV of the Fermi level the density of states, per eV and atom and averaged over about 0.1 eV, is highest (1.06) at −1.10 eV. It stays above half of that from −1.93 to −0.28 eV, which reaches beyond those 1.5 eV. Within 1.5 eV of the Fermi level it is lowest (0.48) at −0.20 eV."]}, "run_times": {"this_property": ["Our DFT code, r²SCAN single point with density of states (12 atoms, 150 k-points, 1,200-point k-mesh for the density of states, spin-polarised): 2.9 min on 16 vCPUs (AMD EPYC)."]}}